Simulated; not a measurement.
{"formula": "YCl3", "space_group": "C2/m", "property": "the cohesive energy, and the share of it that comes from correlation", "method": {"name": "AFQMC on cohesion, starting from the crystal as relaxed in r²SCAN+rVV10", "program": "Our DFT code; VASP 6.6.1", "as_run": ["Our DFT code calculated the energy by auxiliary-field quantum Monte Carlo (AFQMC) for the structure that r²SCAN+rVV10 relaxed, in a supercell of 8 atoms at one k-point, with a basis made from PBEsol's orbitals. VASP carried it to the infinite crystal by the random-phase approximation (RPA) on Hartree–Fock orbitals."], "by_quantity": ["cohesive energy: AFQMC"], "in_general": "Auxiliary-field quantum Monte Carlo (AFQMC), without a constraint, in a supercell of up to 168 electrons, carried to the infinite crystal by Hartree–Fock and the random-phase approximation (RPA). It leaves out vibrations and spin–orbit coupling. Our DFT code does the random walk, with harder atomic datasets than a ground state's, at their own cutoff. VASP gives Hartree–Fock and the RPA. Our own scripts choose the supercells, extrapolate in the basis and the k-mesh, and add the parts.", "caveats": ["The error is judged from tests against measurements, the walk's noise and the supercell's shape."]}, "notes": ["Our DFT code calculated the energy by auxiliary-field quantum Monte Carlo (AFQMC) for the structure that r²SCAN+rVV10 relaxed, in a supercell of 8 atoms at one k-point, with a basis made from PBEsol's orbitals. VASP carried it to the infinite crystal by the random-phase approximation (RPA) on Hartree–Fock orbitals."], "caution": "Some of these results are doubtful; see the notes after them.", "structure": {"cell": {"a": 6.855, "b": 11.826, "c": 6.332, "beta": 110.98}, "sites": [["Y", "4g", 0, 0.1663, 0], ["Cl", "4i", 0.22, 0, 0.2527], ["Cl", "8j", 0.2408, 0.178, 0.755]], "relaxed_in": "r²SCAN+rVV10", "starting_structure": "a measured one from the Crystallography Open Database"}, "values": {"cohesive_energy_by_AFQMC_in_eV_per_atom": 4.74, "correction_by_AFQMC_to_the_cohesive_energy_in_eV_per_atom": -0.01, "share_of_the_cohesive_energy_that_comes_from_correlation_in_%": 21}, "notes_on_the_results": {"notes": ["Cohesive energy by AFQMC: 4.74 ± 0.12 eV per atom, from free atoms that are calculated in the same way, without zero-point motion.", "r²SCAN+rVV10 itself gives 4.75 eV per atom, so the correction by AFQMC is −0.01 ± 0.12.", "That correction is no more than its error, so it doesn't settle whether the two methods disagree.", "On the same structure, Hartree–Fock gives 3.72 eV per atom, and with the RPA's correlation on its orbitals it gives 4.54. The walk adds 0.20 to that, since at a complete basis the RPA overstates the free atoms' correlation more than the crystal's. So correlation gives 21 ± 2% of the cohesive energy.", "In the walk of a free atom of Y, our DFT code warned that another state lies near, and the error allows 0.3 eV for each such atom.", "The error is judged from tests against measurements, the walk's noise and the supercell's shape. Much of it cancels between two forms of one formula, whose corrections have differed by about 0.02 eV per atom in our runs. The walk had 195 orbitals, and was carried to a complete basis by walking with more for each electron in the same cell. The last part of that way is by a rule that we fitted on smaller crystals and free atoms. It adds 0.58 eV per atom to the walk's correction of the crystal's energy by the RPA, which the free atoms' calculated part largely cancels."], "on_the_method": {"uncertainty_of_the_calculation": {"cohesive energy": "0.12 eV per atom"}}}, "run_times": {"this_calculation": ["Our DFT code, PBEsol ground state (8 atoms, 3×3×3 k-mesh): 2 s on 4 vCPUs (AMD EPYC).", "Our DFT code, free-projection AFQMC energy with its PBEsol orbitals, 2 runs (8 atoms, 1 k-point, 60 correlated electrons): 4.8 min (195 orbitals, statistical error of 0.9 meV per atom) and 33 min (360 orbitals, statistical error of 1.0 meV per atom) on 32 vCPUs (AMD EPYC)."]}}